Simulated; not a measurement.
{"formula": "Ba4PbBr10", "space_group": "Immm", "property": "spin–orbit splittings at the band edges", "method": {"name": "r²SCAN with spin–orbit coupling", "program": "dft", "known_error": "In our tests on 11 semiconductors with no atom heavier than tellurium, r²SCAN's split-off energies were typically 5% under the measured ones (in Carrier and Wei, arXiv:cond-mat/0403409), while its gaps are usually too narrow, and its spin splittings have had only one test against measurement (Sakano et al., arXiv:1205.3005)."}, "notes": ["The bands, and so the gap, were made self-consistent with spin–orbit coupling, with no atom moved.", "The crystal has an inversion, which with time reversal keeps every level twofold, so no band's spins are split.", "The ground state's gap with the coupling is from another run, whose band edges were sought in another way.", "Coordinates of k are in the reciprocal axes of the conventional cell.", "The remaining notes are on the crystal's structure and ground state.", "Without spin–orbit coupling, the gap in r²SCAN+rVV10 of a halide of Tl or Pb is typically about 10% too narrow.", "With spin–orbit coupling a gap in r²SCAN+rVV10 is usually too narrow, so it needn't be nearer the real one than the gap without."], "structure": {"cell": {"a": 5.379, "b": 7.602, "c": 26.76}, "sites": [["Ba", "4i", 0, 0, 0.1985], ["Ba", "4i", 0, 0, 0.4024], ["Pb", "2a", 0, 0, 0], ["Br", "4h", 0, 0.2639, 0.5], ["Br", "8l", 0, 0.2457, 0.096], ["Br", "8l", 0, 0.2483, 0.3008]], "relaxed_in": "r²SCAN+rVV10", "starting_structure": "a calculated one, made by putting other elements into a structure from the Materials Project or the Crystallography Open Database and relaxing it with the learned potential PET-OMat"}, "values": {"r²SCAN_gap_without_the_coupling_eV": 4.01, "r²SCAN_gap_with_the_coupling_eV": 3.28, "valence_top_at": "zone-boundary point k = (0.5, 0, 0.5)", "conduction_bottom_at": "Γ", "valence_spin_splitting_meV": 0, "valence_spin_splitting_coefficient_α_eV_Å": 0, "conduction_spin_splitting_meV": 0, "conduction_spin_splitting_coefficient_α_eV_Å": 0}, "ground_state": {"method": "r²SCAN+rVV10", "program": "dft", "energy_above_hull_meV_per_atom": 32, "magnetic_order": "none"}, "notes_on_the_results": {"notes": ["Without the coupling, the conduction edge at the zone-boundary point k = (0, 0.5, 0.5) has three levels within 776 meV. With it, the second pair of levels there lies 1.39 eV higher than the first, and the third 1.84 eV higher. The closest fit to one threefold level has a split-off energy of 1.47 eV. That doesn't count as a value, since levels so far apart may be unrelated, and fit by chance.", "Without the coupling, the valence edge isn't a threefold level that lies clear of the other bands, so it gets no split-off energy."]}, "run_times": {"this_property": ["r²SCAN single point, 2 runs (15 atoms): 8 s (15 k-points) and 14 s (80 k-points) on 4 vCPUs (Intel Xeon).", "r²SCAN single point with band energies (15 atoms, 15 k-points, bands at 38 k-points): 15 s on 16 vCPUs (Intel Xeon).", "r²SCAN single point with band energies (15 atoms, 15 k-points, bands at 25 k-points): 15 s on 4 vCPUs (Intel Xeon).", "r²SCAN+SOC single point with band energies (15 atoms, 15 k-points, with a search for the band edges over many further k-points): 26 s on 16 vCPUs (Intel Xeon).", "Together these used 13 vCPU-minutes."]}}